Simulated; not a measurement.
{"film": "amorphous In–Zn oxide (In:Zn = 1:5)", "defect": "one added H", "method": "Plane-wave PAW DFT in VASP 6.6.1, with the potentials In_d, Ga_d_GW, Zn, O and H, at 450 eV, in a periodic amorphous cell of about 72 metal atoms, made self-consistent at the one k-point (¼, ¼, ¼). Each run begins with a rough one in PBEsol, which in a charged cell gives a BRMIX warning, as it starts from neutral atoms. Every run is a single point at a structure that r²SCAN relaxed in our DFT code, in a cell that a learned potential had quenched. A defect's structure is a minimum from a search about one site. It needn't be the lowest there, nor its charge the stable one. The cell has one defect for about 100 O, and a uniform background cancels any charge. Its O are matched to the perfect film's by the least movement, which also names any vacant site, and a distance from the defect is from the nearest of that site and its H. r²SCAN and LAK are meta-GGAs, and HSE06 is a screened hybrid. A shift is a core electron's binding energy, as XPS sees it, less its element's mean in the perfect cell. An initial-state shift has no hole, and is that of the depth of r²SCAN's 1s level, for the metals too. A shift with the hole comes from the cost in total energy of taking an electron from one atom's O 1s, In 3d, Ga 2p or Zn 2p shell and out of the cell, while the valence electrons relax, without spin, and the atoms and the other core electrons are held. That cost less the 1s level's depth is set against its mean over eight O, or two atoms of that metal, drawn at random from the perfect cell, and the difference is added to the initial-state shift. A defect's cell is aligned with the perfect one on the levels of the half of the atoms that lie furthest from the defect. The atoms described are any hydroxyl's O, the nearest metal to any H on metal and, where electrons are trapped, the nearby metal or pair of metals whose spheres gain most s electrons in r²SCAN. Beside an H, those must also match the metals that hold the electrons in our DFT code. If that leaves no O or no metal, the most changed one is added, which is that within 4 Å whose 1s level the defect moves most, up or down. In, Ga and Zn count as bonded to O within 2.65, 2.35 and 2.5 Å, and to H within 2.45, 2.2 and 2.25, and H to O within 1.3.", "film's_making": "The film is modelled by 6 cubic, periodic and stoichiometric cells of 150 atoms, with no surface and no hydrogen of their own. A learned potential cooled each from a melt, at 30 K/ps from 1,900 to 700 K, at no pressure. Most compositions were cooled more slowly, but those like this one then tend to crystallise. 2 more of this film's cells were dropped for beginning to crystallise. r²SCAN relaxed the cells to zero pressure, though a cube keeps a shear stress of about 1 GPa, and aged them: it put a vacancy (neutral, and +2) or a proton at each O, or a hydride beside each metal atom, relaxed, undid that and relaxed again, and kept any form that was over 0.04 eV lower with no O–O or metal–metal bond. A wider search can still find lower ones. A sputtered or ALD film isn't made so, and its structure may differ.", "known_errors": "An initial-state shift can have the wrong sign beside a defect: in our first 450 or so defects, r²SCAN's hole added 0.4 to 1.0 eV at a hydroxyl, and took 0.3 to 1.0 eV from a metal with trapped electrons, 0.2 ± 0.1 from a hydride's metal and 0.1 ± 0.2 from an O beside a vacancy. Beside a charged defect that was alone, with no free carriers, the shifts would be roughly 0.2 eV higher for each positive charge and lower for each negative one, which can be 100% of them, and that isn't added. The few drawn atoms leave the zero of the shifts with a hole unsure by about 0.04 eV, or 8% of a shift of 0.5 eV. In five defects' cells, a cutoff of 600 eV or four k-points moved r²SCAN's shifts by at most 0.01 eV, or 2% of their mean size. Between gases, such shifts were within about 5% of those of PySCF with all electrons, though each metal had only two or three gases. No larger cell was tried, and no second code has repeated a film.", "lab_check": "Against hydroxyls' measured O 1s shifts in eight crystalline hydroxides and oxyhydroxides, r²SCAN's were 14% (0.16 eV) off on average, mostly too small, which passes our bar of 25%. LAK's and HSE06's were 12% off. In amorphous InGaZnO₄, ZnGa₂O₄ and ZnAl₂O₄, seven separations of O 1s from a metal's line, less the same in that metal's own oxide, were 92% (0.23 eV) off in r²SCAN, which misses that bar, though the sources themselves scatter by 0.1 to 0.3 eV. The shifts of metal–metal bonds in GaSe and InSe had the right sign and were 33% too small, but are too few for a test. No shift at a vacancy or a hydride was checked.", "series": "XPS shifts: added H atoms in amorphous In–Zn oxide (In:Zn = 1:5)", "cell": {"name": "cell 2, site 79", "atoms_with_no_defect": "In12 Zn60 O78", "side_Å": 12.24, "film's_density_g/cm³": 5.92}, "charge": "−1", "hydrogen_is": "a hydroxyl", "atoms_within_4_Å_of_the_defect_or_described_below,_by_their_numbers_in_this_cell,_xyz_in_Å": "H 150: 0.00 0.00 0.00; O 136: -0.06 -0.17 0.96; O 121: 0.26 -0.04 -1.81; Zn 70: 1.91 0.85 -0.91; Zn 42: -1.63 -1.34 1.14; Zn 38: -0.08 -1.96 -1.45; Zn 49: 0.53 1.48 1.98; O 109: -2.47 -0.59 -0.52; O 104: 1.38 2.31 0.31; In 8: -1.79 0.90 -1.95; O 128: 2.90 -0.25 0.40; O 79: 1.27 -2.65 -0.28; In 2: 1.83 -1.13 2.18; O 124: -1.35 2.76 -1.09; O 111: -1.39 1.92 2.45; Zn 50: -2.14 2.80 0.80; Zn 13: 3.06 -1.89 -0.65; O 117: -1.11 -3.09 1.77; Zn 54: 0.42 0.20 -3.82; O 85: -1.52 -3.20 -1.52; Zn 34: 0.28 -0.12 4.36", "about_this_form": ["In r²SCAN this form's highest filled level lies over the conduction edge or within 0.3 eV of it, so in a larger cell the band may take its electrons.", "Its H is bonded as at charge +1, and metals nearby trap the two further electrons. Except in Ga-rich films with no In, such forms nearly always lie over their site's form at +1 in HSE06, even with the Fermi level at the conduction edge."], "atoms": [{"line": "O 1s of atom 136", "is": "a hydroxyl's O", "neighbours_(and_how_many_O_each_metal_has)": "Zn at 1.96 Å (4 O), Zn at 2.03 Å (4 O), In at 2.46 Å (4 O); H at 0.976 Å", "from_the_defect_Å": 0.98, "in_the_perfect_film": "Zn at 1.97 Å (4 O), Zn at 2.04 Å (4 O), Zn at 2.11 Å (4 O), In at 2.11 Å (5 O)", "moved_from_there_Å": 1.36, "initial-state_shift_in_r²SCAN_eV": 0.54, "of_which_the_change_from_the_perfect_film_eV": -0.04, "shift_with_the_hole_eV": {"r²SCAN": 1.09, "LAK": 1.21, "HSE06": 1.05}}, {"line": "In 3d of atom 2", "is": "a metal with a share of the trapped electrons", "neighbours": "O at 2.20, 2.20, 2.25 and 2.46 Å; nearest metal Zn at 2.85 Å", "from_the_defect_Å": 3.07, "in_the_perfect_film": "O at 2.11, 2.11, 2.12, 2.17 and 2.29 Å; nearest metal Zn at 2.87 Å", "moved_from_there_Å": 0.53, "s_electrons_gained_in_r²SCAN": 0.16, "initial-state_shift_in_r²SCAN_eV": 0.36, "of_which_the_change_from_the_perfect_film_eV": -0.02, "shift_with_the_hole_eV": {"r²SCAN": -0.44, "LAK": -0.41, "HSE06": -0.54}}, {"line": "Zn 2p of atom 34", "is": "a metal with a share of the trapped electrons", "neighbours": "O at 1.94, 1.98 and 2.06 Å; nearest metal In at 2.85 Å", "from_the_defect_Å": 4.37, "in_the_perfect_film": "O at 1.91, 1.97, 2.01 and 2.11 Å; nearest metal Zn at 2.88 Å", "moved_from_there_Å": 0.2, "s_electrons_gained_in_r²SCAN": 0.05, "initial-state_shift_in_r²SCAN_eV": 0.57, "of_which_the_change_from_the_perfect_film_eV": 0.4, "shift_with_the_hole_eV": {"r²SCAN": -0.11, "LAK": -0.23, "HSE06": -0.16}}], "other_atoms_within_4_Å": {"columns": "the atom (and its neighbours), its distance from the defect in Å, its initial-state shift in r²SCAN, and the change in that from the perfect film, in eV", "rows": ["O 121 (InZn3) 1.83 0.79 0.01", "Zn 70 (4 O) 2.28 0.09 0.07", "Zn 42 (4 O) 2.39 0.08 -0.24", "Zn 38 (3 O) 2.44 0.94 -0.09", "Zn 49 (4 O) 2.54 0.59 0.22", "O 109 (InZn3) 2.59 0.35 -0.28", "O 104 (In2Zn2) 2.71 0.02 -0.17", "In 8 (5 O) 2.80 0.46 0.01", "O 128 (InZn3) 2.93 -0.03 -0.23", "O 79 (Zn4, was InZn4) 2.95 -0.05 -0.51", "O 124 (In2Zn2) 3.26 0.33 0.02", "O 111 (InZn3) 3.41 0.51 -0.04", "Zn 50 (4 O) 3.61 0.58 -0.02", "Zn 13 (4 O) 3.66 -0.27 -0.51", "O 117 (Zn4) 3.73 -0.20 -0.04", "Zn 54 (4 O) 3.85 0.12 0.07", "O 85 (Zn4) 3.86 0.10 0.00"]}, "initial-state_shifts_in_r²SCAN_of_the_cell's_77_O_other_than_a_hydroxyl's": {"mean_change_from_the_perfect_film_of_the_9_within_4_Å_eV": -0.14, "greatest_eV": {"here": 0.79, "at_the_same_sites_in_the_perfect_film": 0.79}, "number_over_+0.8_eV": {"here": 0, "at_the_same_sites_in_the_perfect_film": 0}}, "rough_addition_to_the_shifts_beside_the_defect_if_it_were_alone,_with_no_background_or_free_carriers,_as_a_point_charge_in_the_film's_calculated_static_permittivity_eV": -0.23, "mean_seconds_for_one_hole_on_16_vCPUs,_with_the_last_two_starting_from_r²SCAN's_orbitals": {"the start in PBEsol": 542, "r²SCAN": 621, "LAK": 929, "HSE06": 2382}, "run_times": ["r²SCAN ground state, with core levels and field gradients, in VASP, 2 runs (150 to 151 atoms): 463 to 544 s each on 16 vCPUs (AMD EPYC, Intel Xeon).", "single points with a core hole in r²SCAN, then LAK, then HSE06, in VASP, 3 runs (151 atoms): 2,462 to 7,416 s each on 16 vCPUs (AMD EPYC, Intel Xeon).", "LAK ground state, with core levels and field gradients, in VASP (151 atoms): 937 s on 16 vCPUs (AMD EPYC).", "HSE06 ground state, with core levels and field gradients, in VASP (151 atoms): 2,592 s on 16 vCPUs (AMD EPYC)."]}